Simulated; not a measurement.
{"material": "amorphous Si₆₃Mg₃₇ oxide", "nominal_atomic_percent": {"Mg": 14.07, "O": 61.98, "Si": 23.95}, "how_its_cells_were_made": "The learned potential PET-MAD-S 1.6 cooled 6 melts of about 100 atoms (starting temperature 3800 to 4200 K) at 84 to 92 K/ps, with its pressure corrected to DFT's, to 45% of their starting temperature, and then to 300 K in a few ps. VASP, in r²SCAN+rVV10 without spin, then relaxed each glass's atoms and volume at 0 K. Springs kept the hot anions from pairing. So fast a quench leaves more disorder than a real glass has, and the composition may really crystallise or unmix.", "cell": "Number 4 of 6. One cell's values scatter about the glass's.", "atoms_in_the_cell": {"Mg": 14, "O": 62, "Si": 24}, "structure": {"method": "A learned potential's quench, last relaxed in r²SCAN+rVV10 by our DFT code.", "cubic_cell_side_angstrom": 10.716, "positions_angstrom": {"Mg": [[10.36, 5.81, 1.2], [1.79, 2.38, 4.24], [7.32, 9.26, 6.34], [5.34, 10.47, 8.24], [0.02, 1.17, 1.8], [5.74, 9.42, 0.92], [0.57, 9.19, 4.09], [6.45, 3.73, 8.61], [1.37, 8.24, 6.65], [3.96, 1.69, 2.34], [8.72, 6.16, 7.55], [0.03, 4.53, 9.52], [9.69, 2.5, 6.89], [10.26, 0.23, 9.65]], "O": [[5.79, 4.07, 5.42], [1.11, 4.67, 5.18], [3.58, 9.07, 4.41], [4.37, 10.27, 2.08], [4.74, 1.53, 10.5], [5.35, 9.57, 6.42], [7.51, 0.08, 2.87], [9.75, 1.7, 0.07], [10.48, 5.83, 3.1], [1.88, 9.03, 2.45], [0.42, 7.79, 0.43], [8.33, 8.0, 7.49], [1.15, 4.75, 0.38], [5.49, 7.32, 5.16], [1.03, 7.41, 4.89], [8.44, 2.49, 2.14], [2.58, 9.06, 10.59], [4.92, 5.77, 7.28], [0.97, 8.37, 8.48], [0.4, 1.82, 5.59], [7.28, 10.13, 8.27], [5.0, 5.34, 2.6], [4.93, 9.16, 9.75], [8.82, 8.58, 2.44], [10.17, 10.61, 3.21], [9.45, 9.07, 9.61], [7.69, 2.92, 6.99], [9.31, 4.26, 0.21], [6.15, 5.69, 0.33], [0.6, 10.47, 0.57], [1.03, 2.8, 2.35], [3.5, 6.92, 9.19], [4.69, 1.55, 7.69], [0.17, 3.96, 7.62], [0.71, 9.86, 5.87], [2.45, 5.07, 2.61], [4.15, 7.37, 0.9], [6.35, 7.68, 1.97], [8.47, 6.53, 0.91], [7.82, 6.29, 3.5], [2.65, 3.16, 6.64], [6.97, 1.94, 4.49], [2.26, 0.65, 7.18], [10.36, 0.83, 7.79], [4.74, 3.96, 9.46], [7.21, 7.8, 9.85], [3.66, 3.11, 3.67], [3.36, 7.83, 6.71], [7.64, 5.3, 8.98], [2.6, 2.39, 9.14], [7.22, 5.9, 6.04], [6.9, 0.08, 0.28], [2.53, 0.65, 3.46], [8.38, 3.99, 4.72], [10.04, 6.39, 9.21], [2.15, 5.64, 7.44], [8.51, 9.4, 4.9], [7.23, 2.66, 10.44], [3.18, 3.11, 0.91], [3.91, 5.49, 4.92], [5.95, 1.96, 1.97], [9.68, 6.07, 5.59]], "Si": [[6.24, 1.49, 0.36], [3.53, 6.47, 7.67], [8.74, 9.9, 3.43], [1.34, 9.1, 0.88], [7.46, 6.24, 10.27], [3.15, 1.93, 7.64], [3.18, 9.94, 3.1], [8.71, 2.83, 0.52], [0.73, 0.57, 6.59], [4.48, 8.49, 5.63], [7.26, 1.67, 2.93], [1.87, 3.94, 1.56], [7.92, 7.29, 2.26], [3.83, 2.87, 10.11], [3.77, 4.71, 3.52], [0.33, 6.01, 4.56], [5.32, 6.43, 1.48], [8.3, 5.61, 4.86], [3.8, 8.13, 10.19], [7.15, 3.21, 5.49], [5.44, 5.7, 5.7], [1.51, 4.31, 6.74], [10.63, 7.86, 9.52], [8.0, 8.82, 8.83]]}}, "density": {"method": "The volume that VASP's r²SCAN+rVV10 gave after the learned potential's quench.", "known_error": "It was 4% from the measured density (root mean square) in 45 oxide glasses and dense films.", "g_per_cm3": 2.71}, "thermal_conductivity": {"method": "Calculated by the harmonic theory of Allen and Feldman, in r²SCAN+rVV10 without spin, by our plane-wave PAW DFT code. That relaxed the cell's atoms again at its volume, to 0.003 eV/Å, and found its force constants by perturbation theory, at 500 eV and Γ. They were interpolated to 4×4×4 wavevectors, with the long-ranged forces of the Born charges. A mode's diffusivity sums its couplings to the others by the heat flux, and we gave that sum's delta function a Gaussian's standard deviation of 1.4 meV, which is four spacings of the lower half of the modes. The modes have Bose–Einstein statistics, and the structure is frozen at every temperature. Anharmonicity, the long free paths of sound waves, any electrons' heat and a film's interfaces are left out.", "known_error": "It usually reads low, and it failed its check on films. For about 55 bulk oxide glasses at room temperature, it gave a median 0.8 of the measured value, and 0.65 to 1.1 for eight in ten. About a quarter of those were measured as diffusivities, which we multiplied by our own heat capacities. For 19 oxide and nitride films the median was 0.8 too, but that range was 0.5 to 1.6, and it predicted the changes between one laboratory's films no better than assuming none. In–Zn and In–Ga–Zn oxides read 0.45 to 0.75, and no oxide of Hf or Zr could be checked. Other temperatures are nearly unchecked, and the cold values can be much lower still, as Si₃N₄'s was at 100 K.", "at_300_k_w_per_m_k": 1.03, "along_x_y_and_z_at_300_k_w_per_m_k": [1.02, 0.969, 1.1], "by_temperature_w_per_m_k": {"100 K": 0.488, "150 K": 0.7, "200 K": 0.85, "250 K": 0.955, "300 K": 1.03, "400 K": 1.13, "500 K": 1.19, "600 K": 1.23}}, "dielectric_response": {"method": "Perturbation theory in r²SCAN+rVV10 by our DFT code, on a shifted 2×2×2 mesh, with the ions' part from the harmonic modes at Γ. One soft mode can dominate that part in a cell.", "known_error": "These weren't themselves checked against measurements. In 356 oxide cells both constants were a median 2% above those of a method in VASP, whose static constant erred by about 25% against measured oxides. That one was 1.6 to 1.8 times too high for five of nine films with much La or Zr, and only 0.4 to 0.6 of the four highest measured constants, those of Nb₂O₅, SrTa₂O₆, LaLuO₃ and a bismuth borate.", "electronic_dielectric_constant": 2.5, "static_dielectric_constant": 6.55, "mean_born_charges_e": {"Mg": 2.06, "O": -1.67, "Si": 3.11}}, "run_times": ["r²SCAN+rVV10 relaxation, perturbation theory with a field and Allen–Feldman sums in our DFT code (100 atoms): 347 s on 16 vCPUs (AMD EPYC)."]}